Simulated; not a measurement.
{"formula": "K2Si2O5", "space_group": "Cc", "property": "relaxed structure and ground state", "method": {"name": "RPBE", "program": "dft", "in_general": "The crystal is relaxed with density functional theory in a plane-wave PAW code, using RPBE, a GGA functional, with spin. DFT starts from a learned potential's guess (PET-MAD or PET-OMat) where that lies near the starting structure, and from the starting structure too where the guess goes far. A few collinear magnetic orders are tried wherever a moment survives, and the relaxation keeps the starting symmetry unless such an order lowers it. All this is at 0 K, for perfectly ordered crystals, without zero-point energy, spin–orbit coupling, a Hubbard U or long-range dispersion forces."}, "structure": {"cell": {"a": 17.09, "b": 11.602, "c": 10.288, "beta": 116.61}, "sites": [["K", "4a", 0, 0.0129, 0], ["K", "4a", 0.03, 0.2292, 0.7564], ["K", "4a", 0.0606, 0.4769, 0.9293], ["K", "4a", 0.1639, 0.2241, 0.5884], ["K", "4a", 0.3172, 0.2356, -0.0156], ["K", "4a", 0.366, 0.2423, 0.3916], ["Si", "4a", 0.1057, 0.2694, 0.2033], ["Si", "4a", 0.2073, 0.0305, 0.3377], ["Si", "4a", 0.2193, 0.4881, 0.7951], ["Si", "4a", 0.3338, 0.0144, 0.6846], ["Si", "4a", 0.3409, 0.4788, 0.636], ["Si", "4a", 0.4491, 0.2515, 0.7925], ["O", "4a", 0.0422, 0.2908, 0.2879], ["O", "4a", 0.0499, 0.2417, 0.0354], ["O", "4a", 0.1298, 0.0569, 0.7529], ["O", "4a", 0.1622, 0.3837, 0.8064], ["O", "4a", 0.1633, 0.3909, 0.2289], ["O", "4a", 0.1813, 0.1714, 0.3046], ["O", "4a", 0.248, 0.021, 0.5194], ["O", "4a", 0.2587, 0.4477, 0.6775], ["O", "4a", 0.2928, -0.0053, 0.8038], ["O", "4a", 0.3028, 0.4752, 0.4541], ["O", "4a", 0.3739, 0.1489, 0.7127], ["O", "4a", 0.3881, 0.4035, 0.2076], ["O", "4a", 0.4028, 0.0848, 0.2065], ["O", "4a", 0.4091, 0.3649, 0.6812], ["O", "4a", 0.47, 0.277, 0.9567]], "relaxed_in": "RPBE", "starting_structure": "a measured one from the Crystallography Open Database", "before_relaxation": {"space_group": "Cc", "cell": {"a": 16.322, "b": 11.243, "c": 9.919, "beta": 115.97}, "sites": [["K", "4a", 0, 0.0149, 0], ["K", "4a", 0.0161, 0.2396, 0.7638], ["K", "4a", 0.0547, 0.4792, 0.95], ["K", "4a", 0.1553, 0.2254, 0.6055], ["K", "4a", 0.3037, 0.2333, 0.0013], ["K", "4a", 0.3578, 0.2432, 0.4129], ["Si", "4a", 0.1009, 0.27, 0.2184], ["Si", "4a", 0.1951, 0.0246, 0.3571], ["Si", "4a", 0.2157, 0.486, 0.8062], ["Si", "4a", 0.3231, 0.0186, 0.7031], ["Si", "4a", 0.3374, 0.4822, 0.6475], ["Si", "4a", 0.4413, 0.2522, 0.8048], ["O", "4a", 0.0373, 0.2969, 0.3052], ["O", "4a", 0.0428, 0.2431, 0.0485], ["O", "4a", 0.1147, 0.0592, 0.7687], ["O", "4a", 0.1551, 0.384, 0.8209], ["O", "4a", 0.1637, 0.3885, 0.2445], ["O", "4a", 0.1739, 0.1672, 0.3204], ["O", "4a", 0.2318, 0.0157, 0.5409], ["O", "4a", 0.2513, 0.4411, 0.6821], ["O", "4a", 0.2847, 0.0087, 0.8315], ["O", "4a", 0.3049, 0.4824, 0.4651], ["O", "4a", 0.3608, 0.1557, 0.713], ["O", "4a", 0.3781, 0.3965, 0.2247], ["O", "4a", 0.3949, 0.0816, 0.2278], ["O", "4a", 0.411, 0.3718, 0.6987], ["O", "4a", 0.4587, 0.2742, 0.9705]]}}, "values": {"volume_Å3_per_atom": 16.89, "density_g_per_cm3": 2.34, "formation_energy_eV_per_atom": -2.372, "band_gap_eV": 4.34, "least_direct_gap_eV": 4.34, "magnetic_order": "none"}, "measured": ["Measured at 150 K: a = 16.322 Å, b = 11.243 Å, c = 9.919 Å and β = 115.97° (Acta Crystallographica B, 1998; COD 2003026). The relaxed volume is 11.4% larger. In the measured cell, the relaxed fractional coordinates put every atom within 0.23 Å of its measured place."], "notes_on_the_results": {"notes": ["Relaxed K₂Si₂O₅: space group Cc, 54 atoms in the primitive cell, 16.89 Å³ per atom, 2.34 g/cm³", "Neighbours: K1 has 7 O at 2.68 to 3.40 Å [2 more O at 3.67 to 3.76 Å]. K2 has 6 O at 2.64 to 2.94 Å [KO₆ octahedron, uneven bonds, angles 82 to 106°]. K3 has 6 O at 2.74 to 3.32 Å and 1 K at 3.30 Å [2 more O at 3.57 to 3.59 Å]. K4 has 8 O at 2.80 to 3.34 Å [1 more O at 3.53 Å]. K5 has 8 O at 2.73 to 3.49 Å, 1 K at 3.48 Å and 5 Si (2 at 3.50, 1 at 3.58 and 2 at 3.61 Å) [2 more O at 3.66 to 3.77 Å]. K6 has 9 O at 2.80 to 3.55 Å, 1 K at 3.50 Å and 2 Si at 3.52 and 3.56 Å [2 more O at 3.84 to 3.85 Å]. Si1, Si2, Si3, Si4, Si5 and Si6 have 4 O at 1.58 to 1.69 Å [SiO₄ tetrahedron, angles 99 to 117°]. O1, O6, O7, O8 and O9 have 2 Si at 1.67 to 1.69 Å (140 to 150° apart) and 2 K at 2.95 to 3.32 Å. O2, O4, O12, O13 and O15 have 1 Si at 1.59 Å and 4 K at 2.72 to 3.00 Å. O3 has 1 Si at 1.58 Å and 3 K (1 at 2.64, 1 at 2.68 and 1 at 2.80 Å). O5 has 2 Si at 1.66 and 1.67 Å (165° apart) and 3 K (1 at 2.95, 1 at 3.55 and 1 at 3.59 Å). O10 and O14 have 2 Si at 1.67 to 1.68 Å (145 to 146° apart) and 3 K at 3.08 to 3.40 Å. O11 has 2 Si at 1.67 and 1.68 Å (156° apart) and 4 K at 3.34 to 3.57 Å. The shortest Si–Si distance is 3.17 Å.", "Formation energy: −2.372 eV per atom, from bcc K (space group Im-3m), Si (space group Fd-3m) and O₂ molecules.", "Magnetism: no moments survive from a start with parallel spins.", "Band gap (RPBE): 4.34 eV, direct, at Γ."]}, "run_times": {"this_calculation": ["The learned potential PET-MAD, first guess at the structure, which DFT may not use (54 atoms): 21 s on 4 vCPUs (AMD EPYC).", "RPBE single point, 2 runs (54 atoms): 35 s (48 k-points) and 58 s (12 k-points, spin-polarised) on 16 vCPUs (Intel Xeon).", "RPBE relaxation (54 atoms, 12 k-points, 7 steps): 40 s on 16 vCPUs (AMD EPYC).", "RPBE single point with band energies, 2 runs (54 atoms, 12 k-points): 12 s (bands at 5 k-points) and 66 s (bands at 37 k-points) on 16 vCPUs (AMD EPYC).", "Together these used 58 vCPU-minutes."]}}